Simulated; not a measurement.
{"material": "amorphous SiO₂/largely crystalline HfO₂ with an oxide layer of 75% Ti and 25% V", "family": "dipole layers between amorphous silica and largely crystalline hafnia", "design": {"dopant": "V", "codopant": "Ti", "share": 75}, "added_cations_1e14_per_cm2": {"Ti": 5.44, "V": 1.81}, "method": "Learned potentials made this structure. NEP89 quenched the two films, and PET-MAD relaxed them, and then, with every mass set to 25 u, melted the middle of the stack at 5000 K, held it at 3200 K for 4.5 ps, cooled it to 1400 K in 9 ps and then to 100 K, and relaxed it. r²SCAN at 500 eV (PAW, Γ point, dipole correction) then relaxed it for up to 12 steps, towards 0.12 eV/Å. Atoms tagged 0 stayed where the potentials put them, and those tagged 2 moved as one body. The undoped stacks' and crystalline oxides' values were calculated beforehand in the DFT code, with the same PAW files. A threshold shift is the vacuum step of a blank, which is the same stack with a layer of HfO₂, less this stack's.", "check_against_measurements": "This method missed its check: for six elements, differences between mean shifts were 0.32 V off, where 0.25 was allowed and predicting no change gives 0.44. That supports a large change's direction, and not its size. The other quantities are unchecked. Measured with Ti alone, in other stacks: about +0.25 V for 1 nm of its oxide (Maeng et al., Applied Physics Letters 96, 082905, 2010). No measured shift was compared for V.", "limits": "There is no silicon channel, gate metal or fixed charge, and the layer was put at the interface by hand. The potentials have no explicit long-range electrostatics. PET-MAD's energies favour large dipoles more than r²SCAN's do, so it probably exaggerates differences between layers. The slab's free faces can set its gap. The melt's height is fixed by an assumed volume for each oxide, which the added thickness mostly repeats.", "note": "This is one small glass. Its step scatters from glass to glass by 0.6 to 1.2 V, depending on the layer, so only the mean of many is a prediction. A state's shares are as the DFT code divides it among the atoms, and another division would give other shares.", "zero_of_the_shifts": "The blank only adds HfO₂ to HfO₂, which should shift nothing, yet its vacuum step lies 0.26 ± 0.05 V from that of the stack with no layer, for an unknown cause. So the zero of these shifts is unsure by about that much, and those from the blank were mostly more negative than the measured ones. This layer's mean shift is negative from the blank and positive from the stack with no layer, so the calculation doesn't show which way it moves a threshold.", "threshold_shift_of_all_cells_V": {"mean": -0.18, "standard_error": 0.066, "cells": 126, "mean_from_the_stack_with_no_layer": 0.095}, "r2SCAN": {"vacuum_step_hafnia_less_silica_eV": 0.057, "slab_gap_eV": 1.513, "highest_filled_state_shares": {"O": 0.95, "Si": 0.0, "Hf": 0.05, "V": 0.0, "Ti": 0.0}, "lowest_empty_state_shares": {"O": 0.27, "Si": 0.0, "Hf": 0.01, "V": 0.43, "Ti": 0.28}, "threshold_shift_V": -1.649, "largest_force_left_eV_per_angstrom": 0.08, "dopants": {"Ti": {"effective_coordination_number": 3.8, "oxygen_bond_angstrom": 1.828, "share_of_its_oxygens_on_Si": 0.29, "share_of_its_oxygens_on_Hf": 0.38}, "V": {"effective_coordination_number": 3.58, "oxygen_bond_angstrom": 1.698, "share_of_its_oxygens_on_Si": 0.0, "share_of_its_oxygens_on_Hf": 0.5}}, "Si_O_Si_bridges": 45, "oxygens_on_one_Si": 6, "O_O_bonds": 0}, "structure_from_the_learned_potentials": {"cell_angstrom": [10.5, 10.5, 29.0], "elements": "O O O Si O Si O Si O O O Si Si O Si O Si O O Si O O O Si Si O O O Si Si O Si O Si O Si O Si O Si O O Si O Si O O O O Si O O O O O O O O O O Si O Si O Si O O O O O Si O O O O O Hf O Hf Hf Hf Hf O O O O Hf O O Hf O O Hf O O Hf O O Hf O O O Hf O O O O Hf O Hf Hf O O O Hf O Hf O Hf O Hf O O Hf O O O O O O O O O O Hf Hf O Hf O Hf O O Hf O V O O Ti O Ti O O Ti O O Ti O Ti V O O O O O O O O O Ti", "tags": "0001011001011100000101101101110001101010100110110100101011000011010100011111211122112121222222122211211121212212221112121112222121121121221221121111111111111111111111111", "positions_angstrom": [[5.747, 2.725, 7.522], [1.735, 3.892, 5.554], [0.318, 4.396, 7.7], [6.334, 3.027, 9.002], [6.294, 5.914, 7.382], [4.763, 3.165, 11.566], [10.13, 5.332, 10.225], [0.259, 4.372, 6.073], [9.318, 0.576, 5.292], [5.592, 1.954, 15.468], [5.131, 6.697, 5.286], [9.72, 8.674, 10.893], [0.808, 4.911, 9.176], [9.83, 5.076, 12.872], [8.843, 1.992, 5.952], [10.344, 5.91, 5.669], [7.461, 5.685, 8.484], [9.013, 8.357, 5.932], [1.593, 8.544, 7.656], [6.813, 9.094, 10.722], [6.5, 4.325, 5.331], [5.735, 9.06, 9.532], [10.087, 9.97, 11.929], [5.953, 2.95, 5.933], [1.703, 7.876, 9.111], [6.494, 7.951, 11.806], [3.918, 0.04, 8.519], [0.807, 1.861, 11.829], [1.921, 3.009, 11.493], [4.283, 8.973, 8.843], [9.634, 3.344, 5.462], [9.035, 6.769, 6.134], [1.346, 0.962, 8.324], [10.469, 5.99, 11.708], [6.003, 2.306, 12.194], [6.416, 5.857, 5.753], [0.446, 8.498, 9.899], [2.049, 9.017, 6.173], [7.028, 1.783, 9.796], [10.226, 0.905, 8.355], [7.051, 6.403, 9.856], [4.352, 7.884, 7.625], [3.193, 3.701, 6.282], [0.141, 3.044, 14.958], [6.247, 6.432, 11.272], [0.735, 9.336, 5.316], [3.083, 8.403, 9.787], [9.594, 7.365, 11.787], [9.304, 1.963, 7.521], [7.122, 1.477, 11.383], [8.743, 6.346, 7.706], [9.842, 10.011, 7.628], [1.63, 3.777, 10.069], [4.4, 3.028, 5.368], [8.336, 9.007, 10.146], [3.531, 5.275, 6.763], [5.215, 3.593, 10.045], [1.693, 6.262, 8.944], [7.236, 1.981, 5.617], [2.794, 10.474, 6.281], [9.833, 9.723, 6.028], [7.792, 6.409, 5.178], [10.007, 1.043, 11.418], [8.653, 1.748, 12.036], [3.943, 6.858, 6.389], [9.75, 1.001, 9.863], [7.516, 4.09, 8.801], [6.943, 5.433, 12.324], [2.828, 7.73, 5.575], [3.059, 2.506, 7.404], [2.815, 0.906, 7.633], [6.77, 10.443, 11.589], [6.024, 6.871, 17.686], [0.861, 2.79, 17.886], [4.256, 0.043, 18.48], [10.401, 8.181, 14.302], [0.362, 5.626, 23.391], [2.54, 2.032, 15.348], [0.61, 1.457, 16.404], [0.102, 6.855, 19.544], [2.112, 8.291, 22.286], [7.36, 5.627, 23.391], [8.091, 6.227, 15.022], [4.719, 10.067, 13.522], [7.362, 6.88, 21.808], [7.059, 10.25, 18.973], [9.111, 8.29, 22.289], [5.606, 2.356, 20.202], [7.359, 4.156, 22.004], [5.608, 3.04, 22.293], [0.36, 9.406, 22.004], [9.109, 4.479, 23.818], [7.362, 0.375, 23.397], [7.359, 1.629, 21.816], [7.692, 0.479, 14.225], [0.361, 0.374, 23.398], [5.615, 9.728, 23.819], [2.111, 4.477, 23.821], [7.812, 6.496, 17.042], [2.182, 2.934, 20.095], [7.363, 9.408, 22.0], [5.384, 8.11, 20.04], [5.776, 8.807, 18.157], [10.219, 0.493, 17.911], [5.606, 1.672, 23.77], [0.381, 8.411, 18.238], [2.109, 6.92, 23.759], [9.032, 9.476, 18.698], [5.61, 6.922, 23.761], [3.859, 5.627, 23.389], [3.816, 6.807, 19.634], [3.857, 4.154, 22.001], [9.109, 9.726, 23.822], [9.112, 1.67, 23.77], [0.28, 1.703, 19.647], [9.239, 6.066, 18.342], [2.486, 4.2, 18.166], [2.108, 1.667, 23.772], [2.178, 9.318, 18.511], [5.608, 4.481, 23.815], [3.933, 1.021, 16.647], [1.965, 0.392, 19.753], [1.688, 5.738, 19.103], [2.108, 3.037, 22.296], [0.36, 6.879, 21.806], [3.861, 6.88, 21.806], [2.113, 9.725, 23.817], [3.766, 2.512, 17.897], [9.113, 6.92, 23.763], [9.21, 0.407, 20.131], [2.291, 4.612, 16.132], [0.36, 1.627, 21.814], [7.868, 3.371, 14.241], [7.872, 8.52, 17.317], [9.109, 3.039, 22.295], [3.763, 1.593, 19.758], [3.858, 1.628, 21.814], [5.613, 8.291, 22.287], [10.412, 0.56, 14.576], [3.863, 0.374, 23.397], [3.865, 9.407, 22.003], [9.096, 2.881, 20.08], [7.495, 1.578, 19.786], [0.361, 4.154, 22.004], [3.385, 8.894, 13.517], [4.421, 4.355, 12.586], [2.213, 9.25, 12.4], [0.696, 9.486, 13.808], [4.629, 6.313, 11.023], [8.941, 1.856, 14.399], [9.159, 8.174, 20.186], [1.959, 3.981, 12.814], [1.828, 3.61, 14.738], [3.666, 8.067, 18.018], [3.733, 7.145, 13.459], [3.348, 5.857, 12.25], [6.83, 2.212, 17.888], [5.98, 0.274, 14.663], [7.072, 2.812, 16.385], [1.573, 6.305, 11.771], [3.383, 2.302, 11.38], [2.124, 0.134, 16.888], [2.426, 9.178, 14.839], [8.698, 1.972, 16.202], [4.126, 5.026, 18.923], [7.101, 4.418, 16.662], [5.421, 9.977, 16.196], [2.146, 8.055, 20.174], [8.165, 5.118, 13.668]]}, "structure_after_r2SCAN": {"cell_angstrom": [10.5, 10.5, 29.0], "elements": "O O O Si O Si O Si O O O Si Si O Si O Si O O Si O O O Si Si O O O Si Si O Si O Si O Si O Si O Si O O Si O Si O O O O Si O O O O O O O O O O Si O Si O Si O O O O O Si O O O O O Hf O Hf Hf Hf Hf O O O O Hf O O Hf O O Hf O O Hf O O Hf O O O Hf O O O O Hf O Hf Hf O O O Hf O Hf O Hf O Hf O O Hf O O O O O O O O O O Hf Hf O Hf O Hf O O Hf O V O O Ti O Ti O O Ti O O Ti O Ti V O O O O O O O O O Ti", "tags": "0001011001011100000101101101110001101010100110110100101011000011010100011111211122112121222222122211211121212212221112121112222121121121221221121111111111111111111111111", "positions_angstrom": [[5.747, 2.725, 7.522], [1.735, 3.892, 5.554], [0.318, 4.396, 7.7], [6.318, 3.035, 9.005], [6.294, 5.914, 7.382], [4.651, 3.129, 11.505], [10.018, 5.297, 10.206], [0.259, 4.372, 6.073], [9.318, 0.576, 5.292], [5.093, 1.849, 15.392], [5.131, 6.697, 5.286], [9.651, 8.641, 10.877], [0.739, 4.906, 9.196], [9.666, 5.042, 12.879], [8.843, 1.992, 5.952], [10.344, 5.91, 5.669], [7.461, 5.685, 8.484], [9.013, 8.357, 5.932], [1.593, 8.544, 7.656], [6.755, 9.034, 10.713], [6.5, 4.325, 5.331], [5.696, 9.017, 9.514], [9.952, 9.928, 11.926], [5.953, 2.95, 5.933], [1.654, 7.877, 9.119], [6.412, 7.898, 11.794], [3.918, 0.04, 8.519], [0.714, 1.796, 11.837], [1.811, 2.96, 11.499], [4.245, 8.964, 8.845], [9.634, 3.344, 5.462], [9.035, 6.769, 6.134], [1.346, 0.962, 8.324], [10.332, 5.927, 11.716], [5.856, 2.238, 12.13], [6.416, 5.857, 5.753], [0.383, 8.5, 9.881], [2.049, 9.017, 6.173], [6.982, 1.769, 9.777], [10.226, 0.905, 8.355], [6.97, 6.394, 9.83], [4.352, 7.884, 7.625], [3.193, 3.701, 6.282], [-0.327, 2.94, 14.886], [6.126, 6.399, 11.231], [0.735, 9.336, 5.316], [3.036, 8.406, 9.785], [9.508, 7.33, 11.759], [9.304, 1.963, 7.521], [7.003, 1.424, 11.359], [8.743, 6.346, 7.706], [9.842, 10.011, 7.628], [1.523, 3.746, 10.079], [4.4, 3.028, 5.368], [8.268, 8.957, 10.121], [3.531, 5.275, 6.763], [5.155, 3.585, 10.004], [1.621, 6.262, 8.972], [7.236, 1.981, 5.617], [2.794, 10.474, 6.281], [9.833, 9.723, 6.028], [7.792, 6.409, 5.178], [9.901, 0.999, 11.429], [8.525, 1.683, 12.028], [3.943, 6.858, 6.389], [9.723, 0.973, 9.857], [7.516, 4.09, 8.801], [6.795, 5.352, 12.241], [2.828, 7.73, 5.575], [3.059, 2.506, 7.404], [2.815, 0.906, 7.633], [6.673, 10.39, 11.552], [5.424, 6.753, 17.612], [0.225, 2.719, 17.854], [3.644, -0.058, 18.447], [10.149, 8.076, 14.301], [-0.345, 5.531, 23.35], [2.071, 1.942, 15.296], [0.085, 1.371, 16.414], [-0.549, 6.772, 19.529], [1.406, 8.196, 22.246], [6.654, 5.532, 23.35], [7.72, 6.13, 14.995], [4.391, 9.975, 13.412], [6.655, 6.784, 21.767], [6.419, 10.129, 18.901], [8.404, 8.195, 22.248], [4.921, 2.242, 20.147], [6.652, 4.06, 21.963], [4.901, 2.944, 22.252], [-0.347, 9.31, 21.963], [8.402, 4.384, 23.778], [6.655, 0.28, 23.356], [6.652, 1.533, 21.775], [7.254, 0.429, 14.204], [-0.346, 0.279, 23.357], [4.908, 9.632, 23.778], [1.404, 4.382, 23.78], [7.233, 6.386, 17.006], [1.514, 2.853, 20.048], [6.657, 9.313, 21.959], [4.709, 8.0, 20.002], [5.14, 8.667, 18.13], [9.649, 0.371, 17.852], [4.899, 1.576, 23.729], [-0.263, 8.288, 18.172], [1.402, 6.824, 23.718], [8.404, 9.376, 18.626], [4.904, 6.827, 23.72], [3.153, 5.532, 23.348], [3.126, 6.707, 19.617], [3.15, 4.059, 21.96], [8.402, 9.631, 23.781], [8.405, 1.574, 23.729], [-0.402, 1.621, 19.609], [8.614, 5.935, 18.323], [1.866, 4.108, 18.182], [1.401, 1.572, 23.731], [1.509, 9.22, 18.468], [4.901, 4.386, 23.774], [3.395, 0.916, 16.633], [1.295, 0.307, 19.689], [1.064, 5.662, 19.088], [1.402, 2.941, 22.255], [-0.346, 6.783, 21.765], [3.154, 6.784, 21.765], [1.406, 9.63, 23.776], [3.113, 2.402, 17.862], [8.406, 6.825, 23.722], [8.551, 0.308, 20.053], [1.758, 4.513, 16.119], [-0.346, 1.532, 21.773], [7.536, 3.313, 14.107], [7.29, 8.398, 17.228], [8.402, 2.944, 22.254], [3.09, 1.481, 19.724], [3.151, 1.533, 21.773], [4.907, 8.196, 22.246], [9.978, 0.449, 14.566], [3.156, 0.279, 23.356], [3.158, 9.312, 21.962], [8.398, 2.771, 20.018], [6.81, 1.457, 19.76], [-0.346, 4.059, 21.963], [3.103, 8.776, 13.526], [4.294, 4.314, 12.518], [1.897, 9.084, 12.435], [0.421, 9.422, 13.881], [4.507, 6.308, 10.999], [8.53, 1.795, 14.372], [8.495, 8.084, 20.121], [1.817, 3.913, 12.818], [1.381, 3.524, 14.718], [3.015, 7.968, 17.99], [3.552, 7.047, 13.491], [3.22, 5.803, 12.227], [6.214, 2.109, 17.832], [5.554, 0.17, 14.67], [6.542, 2.684, 16.338], [1.439, 6.224, 11.764], [3.272, 2.271, 11.309], [1.571, 0.046, 16.833], [2.167, 9.091, 14.862], [8.19, 1.923, 16.18], [3.5, 4.932, 18.908], [6.548, 4.3, 16.525], [4.891, 9.87, 16.16], [1.447, 7.982, 20.129], [7.951, 5.056, 13.644]]}, "run_times": ["melt and quench of 2 cells with the learned potential PET-MAD, 64 runs (169 atoms): 1,965 to 6,290 s each on 4 vCPUs (AMD EPYC, Intel Xeon).", "r²SCAN relaxation, 128 runs (169 atoms): 113 to 1,026 s each on 16 vCPUs (AMD EPYC, Intel Xeon).", "HSE06 single point, 4 runs (169 atoms): 698 to 1,092 s each on 16 vCPUs (AMD EPYC, Intel Xeon)."]}